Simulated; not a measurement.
{"formula": "Hf2Ga3Al", "space_group": "Cmmm", "property": "plasma frequency and Fermi velocity", "method": {"name": "r²SCAN", "program": "The DFT code and BoltzTraP2 26.3.1", "known_error": "In our tests on 28 metals, its plasma frequencies missed the measured ones by 13% in the median and were mostly too high, most of all in the magnets Fe and FeSn, at 1.7 and 2.6 times the measured."}, "notes": ["BoltzTraP2 interpolated the bands from 840 irreducible k-points. The sums over the Fermi surface are at 300 K, without spin–orbit coupling. The plasma frequency is Drude's, unscreened. All electrons are taken to have one mean free path λ, which isn't calculated. Correlations that make electrons heavier are left out."], "structure": {"cell": {"a": 3.916, "b": 12.775, "c": 4.129}, "sites": [["Hf", "4i", 0, 0.3477, 0], ["Ga", "2a", 0, 0, 0], ["Ga", "4j", 0, 0.1757, 0.5], ["Al", "2c", 0.5, 0, 0.5]], "relaxed_in": "r²SCAN", "starting_structure": "a calculated one from the Alexandria database"}, "values": {"plasma_frequency_eV": 4.42, "rms_fermi_velocity_1e5_m_per_s": 6.72, "resistivity_times_mean_free_path_1e-16_ohm_m2": 17.8, "lowest_plasma_frequency_eV": 3.63, "highest_plasma_frequency_eV": 4.84, "resistivity_times_mean_free_path_along_best_axis_1e-16_ohm_m2": 14.1, "resistivity_times_mean_free_path_along_worst_axis_1e-16_ohm_m2": 25.3}, "ground_state": {"method": "r²SCAN", "program": "dft", "energy_above_hull_meV_per_atom": 26, "magnetic_order": "none"}, "notes_on_the_results": {"notes": ["The plasma frequency is 4.84 eV along a, 4.68 along b and 3.63 along c, with a root mean square of 4.42. On their own k-mesh, these sums have 0.29 states per eV and atom at the Fermi level.", "The resistivity times λ is 14.1 × 10⁻¹⁶ Ω m² along a, 17.2 along b and 25.3 along c, with a harmonic mean of 17.8."]}, "run_times": {"this_property": ["r²SCAN single point with band energies (6 atoms, 400 k-points, bands at 132 k-points): 17 s on 4 vCPUs (AMD EPYC).", "r²SCAN single point with band energies, 4 runs (6 atoms, 400 k-points): from 7 s (bands at 336 k-points) to 12 s (bands at 840 k-points) on 16 vCPUs (AMD EPYC), summing to 38 s.", "BoltzTraP2, band interpolation and Boltzmann transport, 3 runs (6 atoms, 4 bands): from 9 s (132 irreducible k-points) to 13 s (840 irreducible k-points) on 4 vCPUs (AMD EPYC), summing to 33 s.", "Together these used 13 vCPU-minutes."]}}